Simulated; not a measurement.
{"formula": "HfPd6Ge", "space_group": "Cmmm", "property": "orbital make-up of the electronic states", "method": {"name": "r²SCAN, with Löwdin's projections of the states", "program": "our DFT code", "known_error": "In our tests on 61 crystals, our DFT code and VASP agreed within 0.05 eV on a centre and 1 point on a share nine times in ten, but another choice of orbitals often changes a share by 10 to 60% of itself, and typically moves a centre by 0.1 eV, or by 0.3 for an early metal's d and 0.7 for a metal's p."}, "notes": ["Our DFT code projects the states on free atoms' orbitals, made orthogonal by Löwdin's method, and our own script averages over energy, so counts and shares are approximate.", "A shell's centre is the mean energy of the middle 80% of its filled states, over all its element's atoms, and its marks are the means around their 10% and 90% points. Its count includes its share of the bonds, so a formally empty shell has one too.", "Energies are from the Fermi level, and states are counted down to −12 eV, or −17 for Hf 5d, Ge 4s and Ge 4p. A shell may have gaps between its marks, so its centre is a mean and needn't be a level. Weight in a distant band can pull a mark far out, and the centre too.", "Densities of states are of both spins, and are converged to about 5%, except beside narrow peaks and in dips. Those at the Fermi level are averaged over about 0.1 eV, so beside a steep edge they take in its tail.", "The rest of the states lies in shells that aren't named, such as most elements' outer s, or in no orbital, as between the atoms. Most metals' empty p shells aren't projected on, so their neighbours' counts and shares take in part of that weight.", "These states are calculated without spin–orbit coupling, which would split Hf 5d."], "structure": {"cell": {"a": 7.614, "b": 8.111, "c": 3.981}, "sites": [["Hf", "2a", 0, 0, 0], ["Pd", "4e", 0.25, 0.25, 0], ["Pd", "4h", 0.2778, 0, 0.5], ["Pd", "4j", 0, 0.2259, 0.5], ["Ge", "2b", 0.5, 0, 0]], "relaxed_in": "r²SCAN", "starting_structure": "a calculated one from the Alexandria database"}, "values": {"filled_shells": {"Hf 5d": {"electrons_per_atom": 2.7, "centre_eV": -3.56, "lower_mark_eV": -5.5, "upper_mark_eV": -1.1}, "Pd 4d": {"electrons_per_atom": 9.3, "centre_eV": -3.3, "lower_mark_eV": -5.2, "upper_mark_eV": -1.4}, "Ge 4s": {"electrons_per_atom": 1.5, "centre_eV": -9.0, "lower_mark_eV": -10.5, "upper_mark_eV": -1.8}, "Ge 4p": {"electrons_per_atom": 2.6, "centre_eV": -4.53, "lower_mark_eV": -6.3, "upper_mark_eV": -1.2}}, "states_at_the_fermi_level_per_eV_per_atom": 0.23, "mean_states_per_eV_per_atom_in_ranges_from_the_fermi_level": {"−1.5 to 0 eV": 0.63, "−0.3 to 0 eV": 0.22, "0 to 0.3 eV": 0.27, "0 to 1.5 eV": 0.39}, "shares_at_the_fermi_level_percent": {"Pd 4d": 40, "Ge 4p": 22, "Hf 5d": 14, "Ge 4s": 1, "the rest": 22}, "states_at_the_fermi_level_per_eV_per_atom_of_its_element": {"Hf 5d": 0.26, "Pd 4d": 0.13, "Ge 4s": 0.027, "Ge 4p": 0.42}}, "ground_state": {"method": "r²SCAN", "program": "our DFT code", "energy_above_hull_meV_per_atom": 69, "magnetic_order": "none"}, "notes_on_the_results": {"notes": ["Within 1.5 eV of the Fermi level the density of states, per eV and atom and averaged over about 0.1 eV, is highest (1.12) at −0.95 eV. Within 1.5 eV of the Fermi level it is lowest (0.22) at −0.20 eV."]}, "run_times": {"this_property": ["Our DFT code, r²SCAN single point with density of states (8 atoms, 441 k-points, 2,448-point k-mesh for the density of states): 24 s on 16 vCPUs (AMD EPYC)."]}}